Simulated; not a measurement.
{"formula": "Nb3S4", "space_group": "P-3m1", "property": "plasma frequency and Fermi velocity", "method": {"name": "r²SCAN+rVV10", "program": "The DFT code and BoltzTraP2 26.3.1", "known_error": "In our tests on 28 metals, its plasma frequencies missed the measured ones by 13% in the median and were mostly too high, most of all in the magnets Fe and FeSn, at 1.7 and 2.6 times the measured."}, "notes": ["BoltzTraP2 interpolated the bands from 181 irreducible k-points. The sums over the Fermi surface are at 300 K, without spin–orbit coupling. The plasma frequency is Drude's, unscreened. All electrons are taken to have one mean free path λ, which isn't calculated. Correlations that make electrons heavier are left out."], "caution": "The crystal's structure or ground state is in some doubt; see the notes after the results.", "values": {"plasma_frequency_eV": 4.05, "rms_fermi_velocity_1e5_m_per_s": 6.12, "resistivity_times_mean_free_path_1e-16_ohm_m2": 19.1, "lowest_plasma_frequency_eV": 1.29, "highest_plasma_frequency_eV": 4.88, "resistivity_times_mean_free_path_along_best_axis_1e-16_ohm_m2": 13.3, "resistivity_times_mean_free_path_along_worst_axis_1e-16_ohm_m2": 155}, "structure": {"cell": {"a": 3.292, "c": 12.756}, "sites": [["Nb", "1a", 0, 0, 0], ["Nb", "2c", 0, 0, 0.2601], ["S", "2d", "1/3", "2/3", 0.1311], ["S", "2d", "1/3", "2/3", 0.383]], "relaxed_in": "r²SCAN+rVV10", "starting_structure": "a calculated one from the Alexandria database"}, "ground_state": {"method": "r²SCAN+rVV10", "program": "dft", "energy_above_hull_meV_per_atom": 54, "magnetic_order": "none"}, "notes_on_the_results": {"notes": ["The plasma frequency is 4.88 eV in the ab plane and 1.29 along c, with a root mean square of 4.05. On their own k-mesh, these sums have 0.29 states per eV and atom at the Fermi level.", "The resistivity times λ is 13.3 × 10⁻¹⁶ Ω m² in the ab plane and 155 along c, with a harmonic mean of 19.1.", "The remaining notes are on the crystal's structure and ground state.", "The crystal lies 54 meV per atom above another structure of this formula, one from the Materials Project in space group P6_3/m."]}, "run_times": {"this_property": ["r²SCAN+rVV10 single point with band energies (7 atoms, 432 k-points, bands at 88 k-points): 11 s on 4 vCPUs (AMD EPYC).", "r²SCAN+rVV10 single point with band energies, 2 runs (7 atoms, 432 k-points): 7 s (bands at 181 k-points) and 12 s (bands at 320 k-points) on 16 vCPUs (AMD EPYC).", "BoltzTraP2, band interpolation and Boltzmann transport, 2 runs (7 atoms, 4 bands): 6 s (88 irreducible k-points) and 8 s (181 irreducible k-points) on 4 vCPUs (AMD EPYC).", "Together these used 6.7 vCPU-minutes."]}}